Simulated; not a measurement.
{"formula": "K3Pr2HoTe6", "space_group": "C2/m", "property": "electric field gradients and quadrupole couplings", "method": {"name": "r²SCAN+rVV10", "program": "our DFT code", "known_error": "In our tests on 74 crystals, 83 quadrupole couplings of various elements lay typically 10% from the measured ones, and within 25% four times in five, though small ones can be far off."}, "notes": ["The gradients are for atoms at rest. Vzz is the tensor's principal value of largest size. A coupling is the size of eQVzz/h, for the isotope's tabulated quadrupole moment Q (Stone, IAEA, INDC(NDS)-0833, 2021). A site's number counts its element's sites in the structure's order.", "Spin–orbit coupling is left out, which can move the gradients at and beside Te. In our tests it moved some heavy elements' by next to nothing, and Bi's in Bi₂Se₃ by over half.", "Any hyperfine field from the 4f moments of Pr and Ho is left out.", "The remaining notes are on the crystal's structure and ground state.", "Pr and Ho are calculated as trivalent, with their 4f electrons held in the core, so those moments and levels are left out. Their PAW files are pslibrary's, regenerated with an added f projector that was set by agreement with VASP.", "The gap in r²SCAN+rVV10 is typically 20 to 30% too narrow, by our tests.", "With spin–orbit coupling a gap in r²SCAN+rVV10 is usually too narrow, so it needn't be nearer the real one than the gap without.", "The ground state's values with spin–orbit coupling are our DFT code's without it, plus the changes that VASP finds in r²SCAN, since our DFT code can't add it with our PAW files that hold 4f electrons in the core."], "caution": "The crystal's structure or ground state is in some doubt; see the notes after the results.", "values": {"sites": {"K1": {"Vzz_1e21_V_per_m2": -0.83, "asymmetry": 0.39, "Vzz_axis": "at 42° to its shortest bond (to Te)", "isotope": "39K", "quadrupole_coupling_size_MHz": 1.21, "highest_NQR_line_MHz": 0.62}, "K2": {"Vzz_1e21_V_per_m2": -0.76, "asymmetry": 0.09, "Vzz_axis": "at 39° to its shortest bond (to Te)", "isotope": "39K", "quadrupole_coupling_size_MHz": 1.1, "highest_NQR_line_MHz": 0.553}, "Pr": {"Vzz_1e21_V_per_m2": null}, "Ho": {"Vzz_1e21_V_per_m2": null}, "Te1": {"Vzz_1e21_V_per_m2": 1.94, "asymmetry": 0.02}, "Te2": {"Vzz_1e21_V_per_m2": 1.83, "asymmetry": 0.06}}}, "structure": {"cell": {"a": 7.892, "b": 13.671, "c": 8.526, "beta": 108}, "sites": [["K", "2a", 0, 0, 0], ["K", "4g", 0, 0.3299, 0], ["Pr", "4h", 0, 0.1662, 0.5], ["Ho", "2d", 0, 0.5, 0.5], ["Te", "4i", 0.2499, 0, 0.7175], ["Te", "8j", 0.2335, 0.3385, 0.7163]], "relaxed_in": "r²SCAN+rVV10", "starting_structure": "a calculated one from the Alexandria database"}, "ground_state": {"method": "r²SCAN+rVV10", "program": "our DFT code", "energy_above_hull_meV_per_atom": 4, "magnetic_order_without_4f_moments": "none"}, "notes_on_the_results": {"notes": ["In 10²¹ V/m², Vzz comes out as +0.85 (asymmetry 0.04) at Pr and −0.89 (asymmetry 0.17) at Ho. That isn't given as a value, since the 4f electrons are frozen as a round shell, which leaves out their own gradient.", "The remaining notes are on the crystal's structure and ground state.", "The ground state's band edges weren't searched for again with spin–orbit coupling, so its gap with that may be too wide."]}, "run_times": {"this_property": ["Our DFT code, r²SCAN+rVV10 single point with electric field gradients (12 atoms, 100 k-points): 24 s on 16 vCPUs (Intel Xeon)."]}}